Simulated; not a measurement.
{"formula": "Na3VO3S", "space_group": "R3c", "property": "Seebeck coefficient against doping and temperature", "of": {"carriers": "holes"}, "method": {"name": "Boltzmann equation at a constant relaxation time, on HSE06's bands with spin–orbit coupling, as our own script fitted them to its levels and r²SCAN's", "program": "The DFT code and BoltzTraP2 26.3.1", "known_error": "In our only tests with gaps over 1 eV in r²SCAN, on three oxides and TiCoSb, whose gaps reach 2.2 eV, it fell short of all 14 measured coefficients, typically by a third."}, "notes": ["BoltzTraP2 interpolated the bands from 36 k-points that symmetry leaves distinct, and misses further points near the edges by about 1 meV.", "Each mass is that of one parabolic band with as many holes and the same conductivity or Seebeck coefficient.", "The values without an axis are for grains of all orientations side by side.", "While one sign of carrier conducts, the coefficient depends on how the relaxation time changes with energy, and not on its length. The second set of values has scattering in proportion to the density of states, which in doped crystals missed measurements by more, nearly always falling short, and sometimes had the wrong sign.", "Doping only moves the Fermi level in the static crystal's bands, which is crude at 10²¹ per cm³. Phonon drag and polarons are left out, and whether the crystal can be so doped or so heated isn't calculated.", "The remaining notes are on the crystal's structure and ground state.", "In a chromate or an alkali metal's vanadate, the gap in r²SCAN can be too wide, as four were by 15 to 23% in our tests."], "caution": "Some of these results are doubtful; see the notes after them.", "values": {"net_doping_per_cm3": [1e+18, 1e+19, 1e+20, 1e+21], "seebeck_coefficient_microvolt_per_K": {"300 K": [769, 571, 374, 185], "600 K": [826, 627, 429, 230], "900 K": [851, 652, 454, 254]}, "seebeck_coefficient_with_scattering_by_density_of_states_microvolt_per_K": {"300 K": [683, 485, 290, 114], "600 K": [780, 582, 384, 190], "900 K": [824, 626, 428, 231]}, "seebeck_coefficient_by_axis_microvolt_per_K": {"a": {"300 K": [747, 549, 352, 165], "600 K": [815, 617, 419, 221], "900 K": [848, 649, 451, 252]}, "c": {"300 K": [774, 576, 379, 190], "600 K": [828, 630, 431, 232], "900 K": [852, 653, 454, 255]}}, "conductivity_over_relaxation_time_1e18_per_ohm_m_s": {"300 K": [0.0051, 0.05, 0.5, 4.6], "600 K": [0.0031, 0.031, 0.31, 2.9], "900 K": [0.0022, 0.022, 0.22, 2.1]}, "conductivity_over_relaxation_time_by_axis_1e18_per_ohm_m_s": {"a": {"300 K": [0.0016, 0.016, 0.15, 1.3], "600 K": [0.00084, 0.0084, 0.084, 0.76], "900 K": [0.00057, 0.0057, 0.057, 0.53]}, "c": {"300 K": [0.012, 0.12, 1.2, 11], "600 K": [0.0077, 0.077, 0.77, 7.2], "900 K": [0.0054, 0.054, 0.54, 5.1]}}, "fermi_level_below_the_valence_band_top_eV": {"300 K": [-0.16, -0.1, -0.04, 0.02], "600 K": [-0.4, -0.28, -0.16, -0.03], "900 K": [-0.65, -0.47, -0.29, -0.11]}, "conductivity_mass_in_electron_masses": {"300 K": [5.6, 5.6, 5.6, 6.1], "600 K": [9.0, 9.0, 9.1, 9.7], "900 K": [13, 13, 13, 14]}, "seebeck_mass_in_electron_masses": {"300 K": [8.4, 8.4, 8.5, 8.4], "600 K": [6.6, 6.6, 6.5, 6.2], "900 K": [5.3, 5.3, 5.3, 5.0]}, "highest_power_factor_over_relaxation_time_1e10_W_per_m_K2_s": {"300 K": 16, "600 K": 15, "900 K": 13}, "doping_at_that_power_factor_per_cm3": {"300 K": 1e+21, "600 K": 1e+21, "900 K": 1e+21}, "seebeck_coefficient_at_that_power_factor_microvolt_per_K": {"300 K": 185, "600 K": 230, "900 K": 254}, "gap_of_these_bands_eV": 4.34}, "structure": {"cell": {"a": 8.51, "c": 12.164}, "sites": [["Na", "18b", -0.0003, 0.309, 0], ["V", "6a", 0, 0, 0.2176], ["O", "18b", 0.0002, 0.1888, 0.1742], ["S", "6a", 0, 0, 0.4009]], "relaxed_in": "r²SCAN", "starting_structure": "a calculated one from the Materials Project"}, "ground_state": {"method": "r²SCAN", "program": "dft", "energy_above_hull_meV_per_atom": 0, "magnetic_order": "none"}, "notes_on_the_results": {"notes": ["The holes are so heavy that they may hop rather than move in bands, which the calculation assumes.", "The bands are r²SCAN's, corrected by a fit to HSE06's own levels at 36 k-points. Near the edges the fit misses a point that is left out of it by about 1 meV, on average.", "The bands have a gap of 4.34 eV, against a gap of 3.37 eV in r²SCAN with spin–orbit coupling.", "Within 0.3 eV of their top, the valence bands have maxima at Γ (one valley), at Γ (one valley, 0.04 eV lower), at a point near k = (0, 0.57, 0.53) (6 valleys, in one spin–orbit branch, 0.20 eV lower), at a point near k = (0.3, 0.4, 0.5) (6 valleys, in one spin–orbit branch, 0.24 eV lower) and further off at other points. Here k is in the reciprocal axes of the conventional cell. Valleys with a barrier of under 15 meV between them count as one. Where the coupling parts the spins, a valley that is named for a point may lie beside it.", "The highest power factor is sought among the dopings of 10¹⁷ to 10²¹ per cm³ that give the coefficient the carriers' own sign, and leave the Fermi level within 0.5 eV of the gap. At 300, 600 and 900 K it is still rising at one of those limits."]}, "run_times": {"this_property": ["r²SCAN+SOC single point with band energies, 3 runs (16 atoms, 50 k-points): from 9 s (bands at 6 k-points) to 24 s (bands at 34 k-points) on 16 vCPUs, summing to 48 s.", "Gaussian-process model of a hybrid's correction to the bands, 3 runs: 2 s each on 4 vCPUs (AMD EPYC), summing to 6 s.", "HSE06+SOC single point with band energies, 3 runs (16 atoms, 3×3×3 k-mesh, light settings): from 2.3 min (bands at 9 k-points) to 8.9 min (bands at 12 k-points) on 16 vCPUs, summing to 19 min.", "BoltzTraP2, band interpolation and Boltzmann transport (16 atoms, 22 bands, 36 irreducible k-points): 7 s on 4 vCPUs (AMD EPYC).", "BoltzTraP2, band interpolation and search for valleys (16 atoms, 22 bands, 36 irreducible k-points): 3 s on 4 vCPUs (AMD EPYC).", "Together these used 5.4 vCPU-hours."]}}